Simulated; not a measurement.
{"formula": "C13H13Cl2NO", "space_group": "P2_1", "property": "band gap", "method": {"name": "HSE06, without phonons or spin–orbit coupling, but for the values that name the coupling", "program": "dft", "known_error": "In our tests on crystals of molecules or rare-gas atoms, HSE06's gap was 2 to 4.6 eV narrower than our G₀W₀'s and 3.8 narrower than one measured band gap, though 0.3 above one edge of absorption."}, "notes": ["Coordinates of k are in the reciprocal axes of the conventional cell."], "values": {"band_gap_eV": 4.72, "gap_type": "indirect", "valence_top_at": "zone-boundary point k = (0, 0, 0.5)", "conduction_bottom_at": "Γ", "least_direct_gap_eV": 4.78, "least_direct_gap_at": "Γ", "band_gap_with_spin_orbit_eV": 4.72}, "structure": {"cell": {"a": 10.347, "b": 5.466, "c": 10.83, "beta": 105.37}, "sites": [["C", "2a", 0.0179, 0, 0.228], ["C", "2a", 0.0302, 0.3977, 0.3892], ["C", "2a", 0.0917, 0.793, 0.6728], ["C", "2a", 0.1006, 0.5946, 0.7548], ["C", "2a", 0.1424, 0.0968, 0.2922], ["C", "2a", 0.1482, 0.3021, 0.3708], ["C", "2a", 0.2812, 0.4217, 0.4298], ["C", "2a", 0.3019, 0.1158, 0.1679], ["C", "2a", 0.3528, 0.8896, 0.9913], ["C", "2a", 0.368, 0.3542, 0.2325], ["C", "2a", 0.3881, 0.306, 0.376], ["C", "2a", 0.3924, 0.9575, 0.1138], ["C", "2a", 0.475, 0.3841, 0.7999], ["H", "2a", 0.033, 0.5574, 0.4491], ["H", "2a", 0.1962, 0.5163, 0.8047], ["H", "2a", 0.2106, 0.1541, 0.0929], ["H", "2a", 0.2561, 0.9447, 0.9304], ["H", "2a", 0.2739, 0.618, 0.4098], ["H", "2a", 0.3076, 0.3993, 0.534], ["H", "2a", 0.3034, 0.5123, 0.2006], ["H", "2a", 0.4163, 0.7773, 0.9492], ["H", "2a", 0.4152, 0.5441, 0.7594], ["H", "2a", 0.4186, 0.2733, 0.8514], ["H", "2a", 0.4626, 0.3877, 0.2093], ["H", "2a", 0.489, 0.3459, 0.4346], ["H", "2a", 0.4885, 0.28, 0.7181], ["O", "2a", 0.3702, 0.0431, 0.3832], ["N", "2a", 0.2619, 0.9883, 0.2739], ["Cl", "2a", 0.0109, 0.7619, 0.1203], ["Cl", "2a", 0.2373, 0.9188, 0.6481]], "relaxed_in": "r²SCAN+rVV10", "starting_structure": "a measured one from the Crystallography Open Database"}, "ground_state": {"method": "r²SCAN+rVV10", "program": "dft", "energy_above_hull_meV_per_atom": 304, "band_gap_eV": 3.84, "magnetic_order": "none"}, "notes_on_the_results": {"notes": ["Spin–orbit coupling doesn't change the gap in r²SCAN on this structure, and so is taken not to change HSE06's."]}, "run_times": {"this_property": ["HSE06 single point with band energies (60 atoms, 12 k-points, bands at 7 k-points): 61 s on 16 vCPUs (Intel Xeon).", "r²SCAN single point, 2 runs (60 atoms): 11 s (24 k-points) and 15 s (72 k-points) on 16 vCPUs.", "r²SCAN single point with band energies, 2 runs (60 atoms, 24 k-points): 12 s (bands at 26 k-points) and 51 s (bands at 61 k-points) on 16 vCPUs.", "r²SCAN+SOC single point with band energies (60 atoms, 24 k-points, with a search for the band edges over many further k-points): 3.6 min on 16 vCPUs (Intel Xeon).", "Together these used 98 vCPU-minutes.", "Of these, the runs added for a study of the band edges with spin–orbit coupling (methods run: r²SCAN, r²SCAN+SOC) used 81 vCPU-minutes.", "A calculation may also rest on runs that weren't added for it."]}}